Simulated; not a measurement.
{"formula": "CsAlP2Se2S5", "space_group": "C2", "property": "orbital make-up of the electronic states", "method": {"name": "r²SCAN+rVV10, with Löwdin's projections of the states", "program": "our DFT code", "known_error": "In our tests on 61 crystals, our DFT code and VASP agreed within 0.05 eV on a centre and 1 point on a share nine times in ten, but another choice of orbitals often changes a share by 10 to 60% of itself, and typically moves a centre by 0.1 eV, or by 0.3 for an early metal's d and 0.7 for a metal's p."}, "notes": ["Our DFT code projects the states on free atoms' orbitals, made orthogonal by Löwdin's method, and our own script averages over energy, so counts and shares are approximate.", "A shell's centre is the mean energy of the middle 80% of its filled states, over all its element's atoms, and its marks are the means around their 10% and 90% points. Its count includes its share of the bonds, so a formally empty shell has one too.", "Energies are from the valence-band top, and states are counted down to −17 eV. A shell may have gaps between its marks, so its centre is a mean and needn't be a level. Weight in a distant band can pull a mark far out, and the centre too.", "The shares of the highest filled and the lowest empty state are means over any states that are degenerate with them. Those within 0.3 eV can differ, since a flatter band nearby can outweigh that state.", "The rest of the states lies in shells that aren't named, such as most elements' outer s, or in no orbital, as between the atoms. At the lowest empty state it is so large that the named shells are a poor description. Most metals' empty p shells aren't projected on, so their neighbours' counts and shares take in part of that weight.", "The empty d shell of Cs isn't projected on, so the other atoms' shares take in part of that weight.", "These states are calculated without spin–orbit coupling, which would split Cs 5p and Se 4p.", "The remaining notes are on the crystal's structure and ground state.", "The gap in r²SCAN+rVV10 is typically 20 to 30% too narrow, by our tests."], "structure": {"cell": {"a": 8.661, "b": 9.902, "c": 6.72, "beta": 95.25}, "sites": [["Cs", "2a", 0, 0, 0], ["Al", "2b", 0, 0.5942, 0.5], ["P", "4c", 0.199, 0.2373, 0.5729], ["Se", "4c", 0.1327, 0.415, 0.7343], ["S", "2b", 0, 0.1106, 0.5], ["S", "4c", 0.1685, 0.6146, 0.2385], ["S", "4c", 0.1791, 0.76, 0.6672]], "relaxed_in": "r²SCAN+rVV10", "starting_structure": "a calculated one from the Open Quantum Materials Database"}, "values": {"filled_shells": {"Cs 5p": {"electrons_per_atom": 6.0, "centre_eV": -7.37, "lower_mark_eV": -7.5, "upper_mark_eV": -7.0}, "Al 3p": {"electrons_per_atom": 1.7, "centre_eV": null, "lower_mark_eV": null, "upper_mark_eV": -1.9}, "P 3p": {"electrons_per_atom": 2.8, "centre_eV": null, "lower_mark_eV": null, "upper_mark_eV": -3.5}, "Se 4p": {"electrons_per_atom": 4.5, "centre_eV": -1.78, "lower_mark_eV": -5.8, "upper_mark_eV": -0.2}, "S 3p": {"electrons_per_atom": 4.6, "centre_eV": -2.53, "lower_mark_eV": -6.3, "upper_mark_eV": -0.6}}, "shares_within_0.3_eV_of_the_valence_band_top_percent": {"Se 4p": 56, "S 3p": 40, "P 3p": 1, "the rest": 3}, "shares_within_0.3_eV_of_the_conduction_band_bottom_percent": {"S 3p": 32, "Se 4p": 18, "P 3p": 13, "Al 3p": 1, "the rest": 36}, "shares_of_the_highest_filled_state_percent": {"Se 4p": 53, "S 3p": 44, "P 3p": 1, "the rest": 2}, "shares_of_the_lowest_empty_state_percent": {"S 3p": 40, "Se 4p": 11, "P 3p": 1, "the rest": 47}}, "ground_state": {"method": "r²SCAN+rVV10", "program": "our DFT code", "energy_above_hull_meV_per_atom": 7, "magnetic_order": "none"}, "notes_on_the_results": {"notes": ["Part of Al 3p lies far down, among the s bands, which pull its lower mark down to −14.2 eV, and can pull its centre too, which comes out at −6.53 eV, so neither is given as a value.", "Part of P 3p lies far down, among the s bands, which pull its lower mark down to −13.1 eV, and can pull its centre too, which comes out at −7.24 eV, so neither is given as a value.", "The highest energy at which Cs 5p holds most of the states is −7.16 eV, and the next band begins 1.20 eV above that."]}, "run_times": {"this_property": ["Our DFT code, r²SCAN+rVV10 single point with density of states (11 atoms, 4×4×4 k-mesh, 9×9×9 k-mesh for the density of states): 29 s on 16 vCPUs (AMD EPYC)."]}}